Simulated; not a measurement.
{"formula": "Tb3Ir3Ga8", "space_group": "Immm", "property": "Bader charges", "method": {"name": "r²SCAN, with Bader's analysis of the density", "program": "our DFT code", "known_error": "In our tests on ten compounds of lanthanides with 4f in the core, our DFT code's charge on the lanthanide was 0.03 to 0.08 e higher than VASP's, and no other element's differed by more."}, "notes": ["Sites are numbered by element in the order of the structure's list, and are given only where an element's atoms differ by 0.05 e or more.", "A Bader charge is not an oxidation state: in a salt it's usually smaller, and in an alloy it also counts how the atoms share the space.", "Our own script averages the atoms' charges, and gives any maximum of the density on a bond between two like atoms of a non-metal or metalloid to those atoms.", "Electrons between the atoms, as in an electride, count as an atom's unless the density has a maximum there.", "The values leave out spin–orbit coupling.", "The remaining notes are on the crystal's structure and ground state.", "Tb is calculated as trivalent, with its 4f electrons held in the core, so their moment and levels are left out. Its PAW file is pslibrary's, regenerated with an added f projector that was set by agreement with VASP.", "The ground state's values with spin–orbit coupling are our DFT code's without it, plus the changes that VASP finds in r²SCAN, since our DFT code can't add it with our PAW files that hold 4f electrons in the core."], "structure": {"cell": {"a": 4.176, "b": 9.774, "c": 12.304}, "sites": [["Tb", "2a", 0, 0, 0], ["Tb", "4i", 0, 0, 0.3299], ["Ir", "2d", 0.5, 0, 0.5], ["Ir", "4h", 0, 0.2218, 0.5], ["Ga", "8l", 0, 0.2844, 0.1227], ["Ga", "8l", 0, 0.37, 0.3301]], "relaxed_in": "r²SCAN", "starting_structure": "a calculated one from the Materials Project"}, "values": {"mean_charges_e": {"Tb": 1.58, "Ir": -1.25, "Ga": -0.12}, "charges_of_unlike_sites_e": {"Ir1": -1.05, "Ir2": -1.35, "Ga1": 0.07, "Ga2": -0.31}, "mean_basin_volumes_Å3": {"Tb": 16.8, "Ir": 21.4, "Ga": 17.1}}, "ground_state": {"method": "r²SCAN", "program": "our DFT code", "energy_above_hull_meV_per_atom": 59, "magnetic_order_without_4f_moments": "none"}, "run_times": {"this_property": ["Our DFT code, r²SCAN single point with Bader charges (14 atoms, 375 k-points): 25 s on 16 vCPUs (AMD EPYC)."]}}